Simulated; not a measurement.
{"formula": "Ba3Bi2TeO9", "space_group": "P-3c1", "property": "band gap", "method": {"name": "HSE06, without phonons or spin–orbit coupling, but for the values that name the coupling", "program": "dft", "known_error": "In our tests on 56 compounds of Tl, Pb or Bi, HSE06 without spin–orbit coupling missed the measured gap by 0.5 eV on average, and was usually too wide."}, "notes": ["HSE06's band edges were sought on its k-mesh, at points where the ground state's bands lie at or near their edges, and where its own levels pointed to a narrower gap. So a place that symmetry doesn't fix is usually taken from those bands, and is only rough.", "The change that spin–orbit coupling makes to the gap is from HSE06 made self-consistent with it.", "In our tests on 16 gaps under 4 eV, HSE06 with the coupling was 0.2 eV narrower than measured on average, and it can be 1 eV narrower in an ionic crystal.", "Coordinates of k are in the reciprocal axes of the conventional cell."], "structure": {"cell": {"a": 6.212, "c": 14.819}, "sites": [["Ba", "2a", 0, 0, 0.25], ["Ba", "4d", "1/3", "2/3", 0.081], ["Bi", "4d", "1/3", "2/3", 0.3324], ["Te", "2b", 0, 0, 0], ["O", "6f", 0.4459, 0, 0.25], ["O", "12g", 0.0759, 0.2857, 0.9248]], "relaxed_in": "r²SCAN", "starting_structure": "a measured one from the Crystallography Open Database"}, "values": {"band_gap_eV": 3.11, "gap_type": "indirect", "valence_top_at": "near k = (0.01, 0.25, 0.11)", "conduction_bottom_at": "Γ", "least_direct_gap_eV": 3.26, "least_direct_gap_at": "Γ", "band_gap_with_spin_orbit_eV": 2.22, "least_direct_gap_with_spin_orbit_eV": 2.38}, "ground_state": {"method": "r²SCAN", "program": "dft", "energy_above_hull_meV_per_atom": 0, "band_gap_eV": 2.61, "band_gap_with_spin_orbit_eV": 1.77, "magnetic_order": "none"}, "notes_on_the_results": {"notes": ["At their nearest, the two edges' k-points lie 0.30 Å⁻¹ apart."]}, "run_times": {"this_property": ["HSE06 single point with band energies, 2 runs (30 atoms): 28 s (9 k-points, bands at 1 k-point) and 60 s (36 k-points, bands at 3 k-points) on 16 vCPUs (AMD EPYC).", "HSE06+SOC single point with band energies (30 atoms, 9 k-points, bands at 1 k-point): 2.1 min on 32 vCPUs (AMD EPYC).", "Together these used 90 vCPU-minutes."]}}